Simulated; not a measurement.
{"formula": "Pd3SnSb", "space_group": "Cm", "property": "relaxed structure and formation energy", "method": {"name": "r²SCAN", "program": "dft", "known_error": "On compounds other than oxides and halides in our tests, it missed measured formation enthalpies by 0.06 eV per atom and volumes by 1.6% on average. Its competing phases and elements may have used any of our builds. Put on one zero, their energies agreed within 0.13 meV per atom in nine of ten, but about one magnetic run in fifty ended in another state."}, "notes": ["A learned potential took the relaxation's first steps, and DFT finished it. No distortion of lower symmetry was looked for, except any that an order of spins or orbitals brings, so the crystal may be unstable against one.", "The values with spin–orbit coupling rest on a further run, with no atom moved. All the others leave it out.", "The hull is built from a list of measured and predicted phases of these elements, in the same method. Most of those were relaxed by a learned potential and then loosely by DFT, which in a few left the potential's cell as it was.", "In our tests the cohesive energies of 22 transition metals missed by 0.4 eV per atom on average, and a compound carries its elements' errors in proportion.", "The states at the Fermi level are averaged over about 0.1 eV.", "A label such as Pd1 counts that element's sites, in the structure's order.", "The formation energy is relative to fcc Pd (ferromagnetic in r²SCAN, unlike the real metal; the moments lower that metal by about 10 meV per Pd atom), grey Sn and rhombohedral Sb.", "Our list of phases has no other structure of this formula, so none was compared.", "r²SCAN puts grey tin, the reference for Sn, about 0.1 eV per atom too far below white tin, the metal (against the real difference in Mehl et al., arXiv:2010.07168). So a metal's formation energy can be about 0.1 eV too high for each Sn atom, as our fit to measured intermetallics also finds, with a wide scatter. That changes its energy above the hull only where elemental Sn is a competing phase."], "values": {"formation_energy_eV_per_atom": -0.41, "energy_above_hull_meV_per_atom": 78, "cohesive_energy_eV_per_atom": 4.03, "band_gap_eV": 0.0, "states_at_fermi_level_per_eV_per_atom": 0.36, "unenhanced_sommerfeld_coefficient_mJ_per_K2_per_mol_of_atoms": 0.85, "density_g_per_cm3": 9.72, "volume_Å3_per_atom": 19.12, "magnetic_order": "none", "formation_energy_with_spin_orbit_eV_per_atom": -0.403, "band_gap_with_spin_orbit_eV": 0.0, "states_at_fermi_level_with_spin_orbit_per_eV_per_atom": 0.36, "dimensions_of_bonding": 3, "is_polar": true, "nearest_neighbours_Å": {"Pd–Sn": 2.57, "Pd–Sb": 2.68}, "neighbours": {"Pd1": "2 Sb at 2.69 Å, 5 Pd at 2.79 to 3.13 Å and 3 Sn (2 at 2.89 and 1 at 2.91 Å)", "Pd2": "3 Sb (1 at 2.68 and 2 at 2.95 Å), 5 Pd at 2.79 to 3.04 Å and 3 Sn (2 at 2.87 and 1 at 3.34 Å)", "Pd3": "3 Sn (2 at 2.57 and 1 at 2.60 Å), 2 Sb at 2.71 and 2.88 Å and 6 Pd at 2.85 to 3.13 Å", "Sn": "9 Pd (8 at 2.57 to 2.91 and 1 at 3.34 Å)", "Sb": "7 Pd at 2.68 to 2.95 Å"}, "shortest_distances_of_other_pairs_Å": {"Sn–Sb": 3.48}, "lowest_mixture_of_other_formulas": [{"formula": "Pd2Sn", "space_group": "Pnma", "share_of_atoms": 0.6, "formation_energy_eV_per_atom": -0.528, "structure_is_from": "the Materials Project"}, {"formula": "PdSb", "space_group": "P6_3/mmc", "share_of_atoms": 0.4, "formation_energy_eV_per_atom": -0.429, "structure_is_from": "the Materials Project"}], "energy_above_that_mixture_meV_per_atom": 78}, "structure": {"cell": {"a": 7.982, "b": 4.318, "c": 5.571, "beta": 95.25}, "sites": [["Pd", "2a", 0, 0, 0], ["Pd", "2a", 0.077, 0, 0.5218], ["Pd", "2a", 0.3658, 0, 0.2545], ["Sn", "2a", 0.6905, 0, 0.2371], ["Sb", "2a", 0.3901, 0, 0.7423]], "relaxed_in": "r²SCAN", "before_relaxation": {"source": "a calculated one from the Alexandria database", "space_group": "Cm", "cell": {"a": 7.977, "b": 4.387, "c": 5.614, "beta": 95.07}, "sites": [["Pd", "2a", 0, 0, 0], ["Pd", "2a", 0.0672, 0, 0.5195], ["Pd", "2a", 0.3638, 0, 0.2571], ["Sn", "2a", 0.6905, 0, 0.2386], ["Sb", "2a", 0.3814, 0, 0.7462]]}}, "notes_on_the_results": {"notes": ["No lower state came from starting with parallel spins."]}, "run_times": {"relaxation_and_ground_state": ["The learned potential PET-MAD, first guess at the structure, which DFT may not use (5 atoms): 9 s on 4 vCPUs (Intel Xeon).", "r²SCAN single point, 5 runs (5 atoms): from 10 s (320 k-points, light settings) to 30 s (972 k-points) on 4 vCPUs (AMD EPYC), summing to 85 s.", "r²SCAN relaxation, 2 runs (5 atoms): 15 s (392 k-points, 7 steps) and 21 s (972 k-points, 5 steps) on 16 vCPUs (AMD EPYC).", "r²SCAN single point with band energies (5 atoms, 480 k-points, bands at 593 k-points): 27 s on 16 vCPUs (AMD EPYC).", "r²SCAN single point with density of states (5 atoms, 245 k-points, 1,960-point k-mesh for the density of states): 13 s on 16 vCPUs (AMD EPYC).", "r²SCAN+SOC single point with density of states (5 atoms, 245 k-points, 1,960-point k-mesh for the density of states): 37 s on 16 vCPUs (AMD EPYC).", "Together these used 36 vCPU-minutes."]}}